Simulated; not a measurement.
{"formula": "CsTl2LaI6", "space_group": "R3", "property": "Bader charges", "method": {"name": "r²SCAN+rVV10, with Bader's analysis of the density", "program": "our DFT code", "known_error": "In our tests on over 100 crystals, our DFT code's and VASP's mean charges of an element differed by 0.01 e in the median, and by about 0.3 e at most, in perchlorates, where our DFT code's match a calculation with all the electrons."}, "notes": ["A Bader charge is not an oxidation state: in a salt it's usually smaller, and in an alloy it also counts how the atoms share the space.", "Our own script averages the atoms' charges, and gives any maximum of the density on a bond between two like atoms of a non-metal or metalloid to those atoms.", "The values leave out spin–orbit coupling.", "The remaining notes are on the crystal's structure and ground state.", "Without spin–orbit coupling, the gap in r²SCAN+rVV10 of a halide of Tl or Pb is typically about 10% too narrow.", "With spin–orbit coupling a gap in r²SCAN+rVV10 is usually too narrow, so it needn't be nearer the real one than the gap without."], "structure": {"cell": {"a": 8.744, "c": 22.509}, "sites": [["Cs", "3a", 0, 0, 0], ["Tl", "3a", 0, 0, 0.2015], ["Tl", "3a", 0, 0, 0.727], ["La", "3a", 0, 0, 0.5275], ["I", "9b", 0.047, 0.3531, 0.1158], ["I", "9b", 0.087, 0.7275, 0.2845]], "relaxed_in": "r²SCAN+rVV10", "starting_structure": "a calculated one from the Alexandria database"}, "values": {"mean_charges_e": {"Cs": 0.84, "Tl": 0.6, "La": 1.89, "I": -0.66}, "mean_basin_volumes_Å3": {"Cs": 41.1, "Tl": 34.1, "La": 23.5, "I": 55.6}}, "ground_state": {"method": "r²SCAN+rVV10", "program": "our DFT code", "energy_above_hull_meV_per_atom": 76, "magnetic_order": "none"}, "notes_on_the_results": {"notes": ["The basins leave out 6% of the cell, where the density is under 0.001 electrons per bohr³."]}, "run_times": {"this_property": ["Our DFT code, r²SCAN+rVV10 single point with Bader charges (10 atoms, 98 k-points): 69 s on 4 vCPUs (Intel Xeon)."]}}